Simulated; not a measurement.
{"formula": "Sr6CaZr(BO3)6", "space_group": "R-3", "property": "vacancy", "of": {"defect": "Sr vacancy", "charge": 0}, "method": {"name": "r²SCAN supercell, relaxed in a fixed cell", "program": "dft", "known_error": "In 25 pure metals the vacancy's energy was 0.3 eV from the measured one on average and up to 1.1 eV off, and five vacancies other than O's in compounds with a gap were 0.2 to 1.1 eV too low; no alloy or metallic compound was checked, and of magnetic compounds only two oxides, whose O vacancies were 0.3 and 0.9 eV too high."}, "notes": ["It is in a supercell of 128 atoms that repeats every 12.3 Å.", "In the compound the chemical potential of Sr is at most its element's, and wherever it is lower, the vacancy costs less by as much.", "Only the neutral defect was calculated, though in a crystal with a gap a charged one may cost less.", "The remaining notes are on the crystal's structure and ground state.", "The gap in r²SCAN is typically 20 to 30% too narrow, by our tests."], "caution": "Some of these results are doubtful; see the notes after them.", "structure": {"cell": {"a": 12.298, "c": 9.349}, "sites": [["Sr", "18f", 0.0365, 0.4664, 0.3133], ["Ca", "3a", 0, 0, 0], ["Zr", "3b", 0, 0, 0.5], ["B", "18f", 0.0598, 0.1968, 0.2371], ["O", "18f", 0.006, 0.264, 0.1906], ["O", "18f", 0.0353, 0.8673, 0.1531], ["O", "18f", 0.0449, 0.1601, 0.3819]], "relaxed_in": "r²SCAN", "starting_structure": "a calculated one from the Materials Cloud three-dimensional crystals database, as copied in the data set Massive Atomic Diversity"}, "values": {"formation_energy_with_its_atom_put_in_its_element_eV": 10.02, "the_same_with_no_atom_moved_eV": 10.85, "element_as": "fcc Sr (space group Fm-3m, ferromagnetic in r²SCAN, unlike the real metal; the moments lower that metal by about 8 meV per Sr atom)", "change_of_net_moment_muB": 2.0}, "ground_state": {"method": "r²SCAN", "program": "dft", "energy_above_hull_meV_per_atom": 0, "magnetic_order": "none"}, "notes_on_the_results": {"notes": ["Relaxing moves the nearest atoms: 9 O by between 0.04 Å inwards and 0.29 Å outwards; 1 B by 0.03 Å outwards.", "The crystal's gap in r²SCAN is 4.86 eV, and the vacancy leaves 2.0 empty states about 0.1 eV above the valence band.", "Many real oxides, nitrides and halides trap a hole on one or two anions beside a cation's vacancy, and a functional without exact exchange tends to spread it. So such a vacancy's empty levels may lie much deeper in the gap, and nothing here shows that it is a shallow acceptor.", "A learned potential (PET-OMat) gave DFT its first guess, and found no other low minimum by pushing the atoms around this vacancy. From the undistorted crystal, DFT reached the same energy. Four further starting structures for DFT had a new bond between two of the vacancy's anions. Those gave no clearly lower form. Also relaxed: the same site from a starting structure with bonded anions, 2.11 eV higher (its largest move is O's 0.90 Å, its shortest new contact is O–O at 1.59 Å and its highest filled level lies about 0.4 eV above the valence band)."]}, "run_times": {"this_property": ["The learned potential PET-OMat, relaxations of a supercell with a vacancy (127 atoms, 1 defect position): 2.9 min on 16 vCPUs (Intel Xeon).", "r²SCAN relaxation in a fixed cell, 12 runs (4 k-points): from 47 s (127 atoms, 5 steps) to 2.5 min (127 atoms, spin-polarised, 10 steps) on 16 vCPUs (AMD EPYC), summing to 19 min.", "r²SCAN single point, 25 runs: from 8 s (32 atoms, 4×4×4 k-mesh) to 4.2 min (127 atoms, 16 k-points, spin-polarised) on 16 vCPUs (AMD EPYC), summing to 31 min.", "r²SCAN single point (32 atoms, 16 k-points): 12 s on 4 vCPUs (AMD EPYC).", "Together these used 14 vCPU-hours.", "Its runs, timed or not, include those on the perfect crystal, but not any shared ones behind its element's energy."]}}